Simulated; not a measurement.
{"formula": "La2AlGe2", "space_group": "C2/m", "property": "electric field gradients and quadrupole couplings", "method": {"name": "r²SCAN", "program": "dft", "known_error": "In our tests on 74 crystals, 83 quadrupole couplings of various elements lay typically 10% from the measured ones, and within 25% four times in five, though small ones can be far off."}, "notes": ["The gradients are for atoms at rest. Vzz is the tensor's principal value of largest size. A coupling is the size of eQVzz/h, for the isotope's tabulated quadrupole moment Q (Stone, IAEA, INDC(NDS)-0833, 2021). A site's number counts its element's sites in the structure's order.", "At La1, La2, Ge1 and Ge2, a coarser mesh of k-points may change the gradient by up to a quarter, or by 0.04 × 10²¹ V/m² where it is small."], "caution": "Some of these results are doubtful; see the notes after them.", "values": {"sites": {"La1": {"Vzz_1e21_V_per_m2": 12.4, "asymmetry": 0.41, "isotope": "139La", "quadrupole_coupling_size_MHz": 61.9, "highest_NQR_line_MHz": 13.0}, "La2": {"Vzz_1e21_V_per_m2": 3.29, "asymmetry": 0.05, "isotope": "139La", "quadrupole_coupling_size_MHz": 16.4, "highest_NQR_line_MHz": 3.51}, "Al": {"Vzz_1e21_V_per_m2": -1.36, "asymmetry": 0.59, "Vzz_axis": "at 53° to its shortest bond (to Ge)", "isotope": "27Al", "quadrupole_coupling_size_MHz": 4.83, "highest_NQR_line_MHz": 1.37}, "Ge1": {"Vzz_1e21_V_per_m2": 6.2, "asymmetry": 0.54, "isotope": "73Ge", "quadrupole_coupling_size_MHz": 29.4, "highest_NQR_line_MHz": 4.78}, "Ge2": {"Vzz_1e21_V_per_m2": -3.37, "asymmetry": 0.93, "isotope": "73Ge", "quadrupole_coupling_size_MHz": 16.0, "highest_NQR_line_MHz": 2.46}}}, "structure": {"cell": {"a": 11.515, "b": 4.313, "c": 11.001, "beta": 111.28}, "sites": [["La", "4i", 0.0906, 0, 0.4113], ["La", "4i", 0.2998, 0, 0.8547], ["Al", "4i", 0.4425, 0, 0.1969], ["Ge", "4i", 0.0526, 0, 0.9192], ["Ge", "4i", 0.3413, 0, 0.3594]], "relaxed_in": "r²SCAN", "starting_structure": "a calculated one from the Alexandria database"}, "ground_state": {"method": "r²SCAN", "program": "dft", "energy_above_hull_meV_per_atom": 34, "magnetic_order": "none"}, "notes_on_the_results": {"notes": ["By Löwdin's projections, Al's p orbital along the axis of Vzz holds 0.84 electrons, and the two across it 0.69 each on average. These counts move charge from anions to cations, so they compare only between sites with like neighbours, and to about 0.03 electron. In our tests an imbalance of under 0.2 electron followed the gradient poorly.", "Where the asymmetry is near 1, Vzz's sign and axis say little."]}, "run_times": {"this_property": ["r²SCAN single point with electric field gradients, 2 runs (10 atoms): 28 s (800 k-points) and 47 s (1,680 k-points) on 16 vCPUs (AMD EPYC).", "r²SCAN single point (10 atoms, 400 k-points): 18 s on 16 vCPUs (AMD EPYC).", "Together these used 25 vCPU-minutes."]}}